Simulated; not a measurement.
{"material": "amorphous SiO₂/largely crystalline HfO₂ with an oxide layer of 75% Mo and 25% Pa", "family": "dipole layers between amorphous silica and largely crystalline hafnia", "design": {"dopant": "Pa", "codopant": "Mo", "share": 75}, "added_cations_1e14_per_cm2": {"Mo": 5.44, "Pa": 1.81}, "method": "Learned potentials made this structure. NEP89 quenched the two films, and PET-MAD relaxed them, and then, with every mass set to 25 u, melted the middle of the stack at 5000 K, held it at 3200 K for 4.5 ps, cooled it to 1400 K in 9 ps and then to 100 K, and relaxed it. r²SCAN at 500 eV (PAW, Γ point, dipole correction) then relaxed it for up to 12 steps, towards 0.12 eV/Å. Atoms tagged 0 stayed where the potentials put them, and those tagged 2 moved as one body. The undoped stacks' and crystalline oxides' values were calculated beforehand in the DFT code, with the same PAW files. A threshold shift is the vacuum step of a blank, which is the same stack with a layer of HfO₂, less this stack's.", "check_against_measurements": "This method missed its check: for six elements, differences between mean shifts were 0.32 V off, where 0.25 was allowed and predicting no change gives 0.44. That supports a large change's direction, and not its size. The other quantities are unchecked. No measured shift was compared for Mo. No measured shift was compared for Pa.", "limits": "There is no silicon channel, gate metal or fixed charge, and the layer was put at the interface by hand. The potentials have no explicit long-range electrostatics. PET-MAD's energies favour large dipoles more than r²SCAN's do, so it probably exaggerates differences between layers. The slab's free faces can set its gap. The melt's height is fixed by an assumed volume for each oxide, which the added thickness mostly repeats.", "note": "This is one small glass. Its step scatters from glass to glass by 0.6 to 1.2 V, depending on the layer, so only the mean of many is a prediction. A state's shares are as the DFT code divides it among the atoms, and another division would give other shares.", "zero_of_the_shifts": "The blank only adds HfO₂ to HfO₂, which should shift nothing, yet its vacuum step lies 0.26 ± 0.05 V from that of the stack with no layer, for an unknown cause. So the zero of these shifts is unsure by about that much, and those from the blank were mostly more negative than the measured ones. This layer's mean shift is negative from the blank and positive from the stack with no layer, so the calculation doesn't show which way it moves a threshold.", "threshold_shift_of_all_cells_V": {"mean": -0.238, "standard_error": 0.08, "cells": 124, "mean_from_the_stack_with_no_layer": 0.026}, "r2SCAN": {"vacuum_step_hafnia_less_silica_eV": -2.193, "slab_gap_eV": 2.291, "highest_filled_state_shares": {"O": 0.94, "Si": 0.0, "Hf": 0.04, "Mo": 0.01, "Pa": 0.0}, "lowest_empty_state_shares": {"O": 0.39, "Si": 0.0, "Hf": 0.03, "Mo": 0.53, "Pa": 0.05}, "threshold_shift_V": 0.335, "largest_force_left_eV_per_angstrom": 0.13, "dopants": {"Mo": {"effective_coordination_number": 3.9, "oxygen_bond_angstrom": 1.775, "share_of_its_oxygens_on_Si": 0.04, "share_of_its_oxygens_on_Hf": 0.52}, "Pa": {"effective_coordination_number": 5.03, "oxygen_bond_angstrom": 2.175, "share_of_its_oxygens_on_Si": 0.0, "share_of_its_oxygens_on_Hf": 0.5}}, "Si_O_Si_bridges": 47, "oxygens_on_one_Si": 2, "O_O_bonds": 0}, "structure_from_the_learned_potentials": {"cell_angstrom": [10.5, 10.5, 31.0], "elements": "O O Si O Si O O O O O Si Si O O O O O O O Si O O Si O O O O O Si O O O O Si O Si O Si O O Si O O O Si O O O Si O Si Si Si Si Si O O O O O O O O O Si Si Si Si O Si O Si Hf O O O Hf Hf O O O O O O Hf Hf O O O O O O O O O O O O O O O Hf Hf O O Hf Hf O O Hf Hf O O O Hf O O Hf Hf Hf O Hf O O O O O Hf O O Hf Hf O Hf O O O O Hf Hf O O Hf Hf Mo Mo O O O Pa O O O O O Mo O Mo Pa O O O O O O O O O O O Mo Mo O O O", "tags": "0001001101111000001110110011010100000101011001001011111111001111100000001122122121212221211112212222221121111222212211221121211222112111121211121111111111111111111111111111111", "positions_angstrom": [[3.497, 2.172, 6.469], [4.709, 10.22, 8.796], [0.591, 2.062, 8.83], [7.466, 2.589, 9.528], [2.102, 1.363, 6.479], [1.678, 7.81, 5.371], [0.653, 2.091, 10.429], [3.358, 3.25, 11.091], [9.574, 1.588, 8.487], [8.61, 0.422, 10.658], [7.022, 4.071, 9.951], [9.596, 5.195, 11.544], [5.815, 4.16, 11.032], [1.025, 2.388, 5.813], [9.637, 4.157, 6.562], [4.038, 8.484, 6.023], [7.383, 0.137, 8.438], [5.687, 0.768, 6.629], [4.576, 7.598, 14.017], [4.281, 4.524, 11.341], [10.398, 5.971, 10.354], [10.448, 8.305, 9.104], [4.607, 0.99, 9.762], [8.266, 4.663, 10.782], [1.365, 6.654, 7.751], [8.922, 6.267, 8.182], [8.341, 7.641, 10.459], [2.342, 7.853, 10.02], [2.509, 8.99, 6.129], [0.895, 7.216, 18.479], [2.26, 10.498, 5.604], [3.275, 0.824, 10.68], [4.19, 7.248, 8.399], [8.236, 1.189, 9.306], [9.948, 6.637, 5.836], [6.011, 10.142, 7.77], [7.526, 5.428, 6.142], [3.811, 7.182, 9.99], [5.747, 3.474, 6.543], [5.314, 9.714, 12.812], [4.978, 2.168, 7.083], [9.174, 6.396, 12.59], [9.845, 1.319, 12.693], [4.911, 2.234, 8.726], [9.001, 5.64, 6.69], [4.693, 7.809, 11.191], [5.216, 6.1, 6.503], [1.629, 1.094, 8.027], [0.379, 2.357, 12.002], [0.963, 3.523, 8.19], [5.317, 8.118, 12.673], [9.5, 7.039, 9.484], [5.742, 0.701, 12.442], [3.208, 1.884, 11.933], [8.329, 7.722, 12.101], [3.722, 5.615, 10.321], [6.798, 10.041, 19.596], [1.802, 1.972, 12.696], [6.573, 4.87, 8.596], [2.074, 9.091, 7.681], [10.402, 3.92, 12.178], [5.821, 0.944, 10.833], [7.278, 0.914, 12.927], [4.495, 1.658, 12.924], [8.654, 0.307, 12.26], [6.244, 4.941, 6.989], [4.938, 7.596, 7.031], [1.471, 7.997, 8.677], [6.199, 8.6, 7.303], [1.042, 6.544, 6.152], [1.518, 5.007, 5.868], [0.704, 3.779, 6.588], [9.932, 9.261, 21.482], [2.943, 1.104, 20.306], [6.326, 6.569, 23.814], [9.826, 4.046, 23.624], [6.045, 3.643, 21.49], [8.076, 5.453, 24.106], [8.072, 9.332, 25.56], [1.369, 8.21, 21.338], [6.326, 4.044, 23.622], [6.956, 2.18, 20.624], [2.826, 6.568, 23.816], [7.182, 2.264, 17.863], [4.575, 5.454, 24.106], [1.074, 0.206, 24.092], [8.079, 6.894, 25.626], [8.046, 10.076, 21.953], [9.825, 1.325, 23.806], [2.968, 8.426, 16.73], [8.073, 4.886, 21.809], [4.29, 3.173, 17.3], [4.63, 5.363, 21.932], [4.573, 9.333, 25.564], [4.576, 6.893, 25.629], [1.052, 5.22, 22.047], [6.323, 9.297, 23.61], [4.574, 4.08, 25.575], [9.826, 6.571, 23.804], [4.574, 1.638, 25.621], [9.826, 9.3, 23.608], [6.326, 8.043, 25.197], [4.683, 6.475, 20.149], [4.652, 10.405, 22.017], [2.826, 9.294, 23.61], [8.08, 6.1, 20.035], [8.238, 1.285, 19.422], [9.727, 10.29, 19.8], [4.457, 2.771, 22.212], [1.075, 5.454, 24.105], [9.826, 8.041, 25.191], [1.076, 4.08, 25.577], [1.075, 1.637, 25.623], [9.926, 5.105, 19.951], [2.826, 8.043, 25.197], [2.825, 1.32, 23.805], [9.851, 6.879, 16.104], [2.995, 3.936, 21.519], [9.826, 2.787, 25.204], [6.325, 2.786, 25.202], [4.305, 3.393, 19.87], [0.815, 1.29, 19.828], [8.074, 4.079, 25.578], [1.852, 9.783, 19.191], [2.824, 4.044, 23.621], [2.784, 5.69, 20.182], [1.996, 1.94, 18.132], [4.574, 0.204, 24.09], [1.071, 6.892, 25.626], [6.325, 1.321, 23.808], [4.606, 7.361, 15.999], [9.973, 3.868, 21.528], [8.075, 1.638, 25.625], [2.863, 9.755, 21.255], [1.0, 0.17, 21.849], [1.307, 3.015, 20.866], [4.234, 8.396, 20.535], [1.074, 9.332, 25.563], [0.938, 6.507, 20.412], [8.075, 0.207, 24.091], [6.508, 3.386, 15.55], [6.586, 7.395, 20.84], [6.224, 9.268, 21.485], [2.825, 2.786, 25.2], [3.761, 2.041, 18.701], [2.692, 5.171, 14.221], [1.63, 6.333, 13.639], [0.299, 9.498, 16.877], [9.21, 4.226, 15.461], [0.425, 2.378, 16.294], [9.45, 7.426, 20.869], [1.291, 1.047, 15.394], [8.862, 1.596, 15.428], [3.441, 5.704, 15.774], [4.032, 4.891, 12.921], [7.216, 1.811, 16.044], [6.825, 7.536, 12.653], [7.168, 9.133, 18.038], [5.916, 4.622, 17.361], [0.52, 4.468, 17.318], [9.959, 1.88, 18.282], [8.061, 7.708, 18.485], [8.121, 5.219, 17.996], [4.759, 6.38, 18.12], [4.734, 0.715, 18.33], [8.847, 9.21, 12.587], [6.143, 0.597, 15.555], [9.52, 2.107, 20.792], [5.831, 8.746, 16.962], [6.182, 6.093, 15.998], [1.515, 8.741, 17.747], [9.556, 5.339, 16.745], [1.746, 3.793, 14.707], [6.285, 5.029, 19.822], [8.174, 10.344, 17.338]]}, "structure_after_r2SCAN": {"cell_angstrom": [10.5, 10.5, 31.0], "elements": "O O Si O Si O O O O O Si Si O O O O O O O Si O O Si O O O O O Si O O O O Si O Si O Si O O Si O O O Si O O O Si O Si Si Si Si Si O O O O O O O O O Si Si Si Si O Si O Si Hf O O O Hf Hf O O O O O O Hf Hf O O O O O O O O O O O O O O O Hf Hf O O Hf Hf O O Hf Hf O O O Hf O O Hf Hf Hf O Hf O O O O O Hf O O Hf Hf O Hf O O O O Hf Hf O O Hf Hf Mo Mo O O O Pa O O O O O Mo O Mo Pa O O O O O O O O O O O Mo Mo O O O", "tags": "0001001101111000001110110011010100000101011001001011111111001111100000001122122121212221211112212222221121111222212211221121211222112111121211121111111111111111111111111111111", "positions_angstrom": [[3.497, 2.172, 6.469], [4.709, 10.22, 8.796], [0.591, 2.062, 8.83], [7.48, 2.582, 9.536], [2.102, 1.363, 6.479], [1.678, 7.81, 5.371], [0.68, 2.117, 10.431], [3.277, 3.492, 11.414], [9.574, 1.588, 8.487], [8.629, 0.382, 10.625], [7.028, 4.06, 9.937], [9.584, 5.189, 11.543], [5.807, 4.033, 10.993], [1.025, 2.388, 5.813], [9.637, 4.157, 6.562], [4.038, 8.484, 6.023], [7.383, 0.137, 8.438], [5.687, 0.768, 6.629], [4.554, 7.669, 13.963], [4.386, 4.632, 11.41], [10.391, 5.959, 10.355], [10.448, 8.305, 9.104], [4.616, 1.003, 9.761], [8.24, 4.684, 10.79], [1.365, 6.654, 7.751], [8.922, 6.267, 8.182], [8.341, 7.636, 10.448], [2.339, 7.853, 10.021], [2.509, 8.99, 6.129], [1.307, 7.935, 18.313], [2.26, 10.498, 5.604], [3.288, 1.046, 10.686], [4.19, 7.248, 8.399], [8.236, 1.189, 9.306], [9.948, 6.637, 5.836], [6.011, 10.142, 7.77], [7.526, 5.428, 6.142], [3.832, 7.245, 9.986], [5.747, 3.474, 6.543], [5.397, 9.77, 12.91], [4.978, 2.168, 7.083], [9.171, 6.397, 12.589], [9.882, 1.272, 12.649], [4.911, 2.234, 8.726], [9.001, 5.64, 6.69], [4.685, 7.98, 11.153], [5.216, 6.1, 6.503], [1.629, 1.094, 8.027], [0.391, 2.353, 12.001], [0.963, 3.523, 8.19], [5.335, 8.19, 12.631], [9.506, 7.035, 9.479], [5.784, 0.747, 12.441], [3.222, 2.009, 12.016], [8.327, 7.718, 12.084], [3.851, 5.689, 10.351], [7.156, 10.762, 19.453], [1.79, 1.976, 12.756], [6.573, 4.87, 8.596], [2.074, 9.091, 7.681], [10.367, 3.904, 12.191], [5.825, 0.884, 10.826], [7.332, 0.97, 12.866], [4.548, 1.708, 12.931], [8.675, 0.292, 12.221], [6.244, 4.941, 6.989], [4.938, 7.596, 7.031], [1.471, 7.997, 8.677], [6.199, 8.6, 7.303], [1.042, 6.544, 6.152], [1.518, 5.007, 5.868], [0.704, 3.779, 6.588], [10.376, 9.986, 21.306], [3.412, 1.772, 20.1], [6.772, 7.279, 23.642], [10.272, 4.756, 23.452], [6.502, 4.355, 21.315], [8.522, 6.164, 23.934], [8.518, 10.043, 25.388], [1.814, 8.941, 21.13], [6.772, 4.755, 23.45], [7.413, 2.886, 20.475], [3.272, 7.279, 23.644], [7.677, 3.124, 17.735], [5.021, 6.165, 23.934], [1.52, 0.916, 23.92], [8.525, 7.604, 25.454], [8.482, 10.784, 21.785], [10.271, 2.036, 23.634], [3.266, 9.148, 16.512], [8.526, 5.615, 21.63], [4.85, 3.891, 17.146], [5.088, 6.076, 21.752], [5.019, 10.044, 25.392], [5.022, 7.604, 25.457], [1.495, 5.95, 21.876], [6.769, 10.007, 23.438], [5.02, 4.79, 25.403], [10.272, 7.282, 23.632], [5.02, 2.348, 25.449], [10.272, 10.01, 23.436], [6.772, 8.754, 25.025], [5.13, 7.181, 19.967], [5.09, 11.088, 21.85], [3.272, 10.005, 23.438], [8.545, 6.844, 19.865], [8.689, 2.001, 19.24], [10.132, 11.015, 19.646], [4.913, 3.484, 22.05], [1.521, 6.164, 23.933], [10.272, 8.752, 25.019], [1.522, 4.79, 25.405], [1.521, 2.348, 25.451], [10.39, 5.827, 19.783], [3.272, 8.753, 25.025], [3.271, 2.031, 23.633], [10.582, 7.406, 15.856], [3.448, 4.646, 21.357], [10.272, 3.498, 25.032], [6.771, 3.497, 25.03], [4.79, 4.089, 19.724], [1.266, 2.018, 19.648], [8.52, 4.79, 25.406], [2.156, 10.559, 18.911], [3.27, 4.755, 23.449], [3.233, 6.389, 20.018], [2.466, 2.816, 18.031], [5.02, 0.915, 23.918], [1.517, 7.603, 25.454], [6.771, 2.031, 23.636], [4.824, 7.868, 16.016], [10.432, 4.594, 21.354], [8.521, 2.348, 25.453], [3.313, 10.469, 21.065], [1.446, 0.885, 21.668], [1.765, 3.701, 20.765], [4.658, 9.097, 20.323], [1.52, 10.043, 25.391], [1.406, 7.228, 20.229], [8.521, 0.918, 23.919], [7.14, 4.076, 15.424], [7.017, 8.09, 20.687], [6.665, 9.964, 21.323], [3.271, 3.497, 25.028], [4.24, 2.773, 18.522], [3.131, 5.76, 14.168], [1.952, 6.688, 13.42], [0.476, 10.04, 16.635], [9.854, 4.743, 15.5], [0.993, 3.021, 16.137], [9.894, 8.162, 20.666], [1.987, 1.539, 15.721], [9.41, 2.199, 15.27], [3.534, 6.329, 15.859], [4.448, 5.23, 12.926], [7.788, 2.481, 15.923], [6.81, 7.541, 12.601], [7.437, 9.909, 17.848], [6.514, 5.255, 17.243], [1.159, 5.132, 17.274], [10.437, 2.554, 18.083], [8.348, 8.505, 18.3], [8.66, 6.029, 17.816], [5.149, 7.018, 17.955], [5.194, 1.433, 18.122], [8.835, 9.202, 12.587], [6.623, 1.364, 15.421], [9.973, 2.857, 20.572], [6.121, 9.41, 16.796], [6.483, 6.679, 15.843], [1.794, 9.476, 17.497], [10.216, 5.978, 16.684], [2.299, 4.258, 14.597], [6.762, 5.739, 19.605], [8.468, 11.178, 17.219]]}, "run_times": ["melt and quench of 2 cells with the learned potential PET-MAD, 64 runs (175 atoms): 2,319 to 5,600 s each on 4 vCPUs (AMD EPYC, Intel Xeon).", "r²SCAN relaxation, 127 runs (175 atoms): 278 to 2,631 s each on 16 vCPUs (AMD EPYC, Intel Xeon).", "HSE06 single point, 4 runs (175 atoms): 526 to 1,227 s each on 16 vCPUs (AMD EPYC, Intel Xeon)."]}